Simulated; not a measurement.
{"material": "amorphous Al₂O₃", "defect": "As in place of Al", "method": "These results are calculated by density functional theory, in the hybrid HSE06 unless a key names another functional. The film is modelled by 6 periodic cells, with no surface, which were chosen from 8 for a low energy and a wide gap. First the learned potential PET-MAD-S 1.6 quenched them from the melt at about 60 K/ps, with springs to keep hot anions from pairing. r²SCAN then aged each by keeping whichever of over 100 local disturbances lowered it, and r²SCAN+rVV10 relaxed it to zero stress. Plain r²SCAN then relaxed its atoms once more. Each site is a random Al atom of a cell. The film only relaxes about the defect, and isn't melted or annealed with it, so an impurity that was there during growth may be bonded otherwise. Our plane-wave PAW DFT code relaxed each charge at fixed volume and spin, first in r²SCAN (500 eV) from distorted starts and from the neighbouring charges' structures, and then in HSE06 (450 eV) from the best of those, at the k-point (¼, ¼, ¼), with Γ too for the band edges. Spin–orbit coupling and zero-point motion are left out. Charged cells have Kumagai and Oba's correction, and vertical levels that of Gake et al., both in our own code, with the film's dielectric constants from perturbation theory in r²SCAN, at Γ in one to three of its cells.", "known_error": "In our tests, mostly on vacancies, H and main-group guests in oxides and nitrides, a site's thermodynamic level in HSE06 moved by 0.05 eV in VASP at the same structures (root mean square), by 0.2 in a cell four times as large, and by 0.2 with 60% more starts, which moved a mean of six sites by 0.1. Most hardly moved, and a few by 1 eV or more. Those starts moved HSE06's vertical levels by 0.4 eV, and formation energies in both HSE06 and r²SCAN by 0.2, apart from two sites in Si₃N₄. Where we compared them, HSE06's gaps of such cells lay from about 1.5 eV under measured ones (SiO₂ and AlN) to about 1 over (Nb₂O₅), so whether a level near an edge is in a real film's gap isn't settled.", "check_against_measurements": "In HSE06, eleven vertical levels in amorphous oxides were 0.9 eV from measured absorption, photoemission and detrapping energies (root mean square), which misses our bar of 0.6, though an absorption also has the attraction that these leave out. The error in a change was 1.2 eV, against 2.1 for predicting none. HSE06's thermodynamic levels in two silicate glasses failed against redox potentials in melts: under 80% of pairs were in order, and changes were worse than predicting none. A melt compensates each charge and these cells don't, and the errors follow the defect's charge, by about 1 eV for each unit.", "definitions": "A level is the Fermi level at which two relaxed charges are equal in energy, whatever barrier lies between them. A vertical level keeps the atoms of its first charge, and has no attraction between electron and hole. Each method's edges are its own highest filled and lowest empty levels of the same cell with nothing added. They can be tail states, and they and the film's own traps can lie on the miscoordinated atoms that a fast quench leaves. U is the level at which a charge gains an electron less that at which it loses one. It is given only at sites where every carrier is on or beside the defect, and the spin on the As changes in both steps with no bond between anions made or broken, so its mean needn't be the difference of the mean levels. A carrier counts as spread if under about half of it lies in a sphere of 15 atoms' volume. So small a cell can't hold a shallow, hydrogen-like state. A state with no unpaired electron is spin-restricted. Each method has its own state of each charge, which is the lowest that it found, except that one with a spread carrier has to be 0.7 eV lower to count, and one with a carrier trapped elsewhere 0.5 eV. Charges that weren't tried can be lower, as the film itself can trap further carriers. A bond is any contact within 0.45 Å of the covalent radii's sum that no third atom bridges at over 80°. Formation energies have the Fermi level at the method's own valence edge, and exchange atoms with black As and fcc Al. They leave out what the glass itself gained, where undoing the defect shows a gain. If the As held all the change, its formal valence would be the charge plus 3. An atom's spin or share is that in its Voronoi cell.", "charges_tried": ["+2", "+1", "0", "−1"], "site": "3 of 6", "place_angstrom": [5.62, 10.11, 9.77], "bonds_of_the_Al_that_was_there_in_r2scan": "O at 1.73, O at 1.73, O at 1.75, O at 1.77 Å", "the_host_cells_atoms_by_number_of_bonds_in_r2scan": {"Al": {"4": 24, "5": 19, "6": 1}, "O": {"2": 4, "3": 59, "4": 3}}, "structure_before_relaxing_made_from_the_r2scan_host": {"lattice_angstrom": [[10.36, -0.039, 0.271], [-0.034, 10.699, -0.003], [0.277, 0.0, 10.578]], "positions_angstrom": {"Al1": [6.64, 3.49, 2.89], "Al2": [4.87, 0.6, 7.61], "Al3": [2.27, 4.06, 1.76], "Al4": [3.29, 3.56, 9.6], "Al5": [0.26, 8.84, 6.88], "Al6": [3.86, 2.22, 3.16], "Al7": [3.17, 7.87, 3.93], "Al8": [5.97, -0.2, 2.23], "Al9": [10.06, 8.43, 10.14], "Al10": [8.07, 2.17, 9.55], "Al11": [4.71, -0.04, 4.65], "Al12": [8.14, 10.13, 8.16], "Al13": [0.46, 6.26, 5.13], "Al14": [3.46, 5.35, 4.43], "Al15": [5.37, 5.02, 0.51], "Al16": [1.55, 4.8, 7.58], "Al17": [7.13, 4.72, 5.48], "Al18": [10.1, 0.79, 10.67], "Al19": [1.89, 7.46, 0.78], "Al20": [8.29, 7.27, 4.02], "Al21": [7.85, 9.95, 4.78], "Al22": [5.95, 6.98, 3.01], "Al23": [2.87, 0.37, 9.79], "Al24": [0.23, 5.87, 2.11], "Al25": [1.54, 1.74, 7.71], "Al26": [4.91, 2.13, 0.48], "Al27": [2.73, 7.64, 8.69], "Al28": [7.89, 6.03, 0.9], "Al29": [6.01, 8.45, 6.64], "Al30": [8.56, 1.35, 2.71], "Al31": [9.77, 3.57, 4.16], "Al32": [2.48, 9.98, 6.29], "Al33": [0.95, 1.42, 2.79], "Al34": [4.57, 7.96, 0.97], "Al35": [2.71, 10.08, 2.18], "Al36": [9.54, 3.67, 7.27], "Al37": [4.51, 5.61, 7.4], "Al38": [10.14, 9.27, 2.44], "Al39": [4.81, 3.06, 5.75], "Al40": [7.15, 7.49, 9.43], "Al41": [9.93, 0.85, 5.75], "Al42": [10.46, 4.06, 10.46], "Al43": [6.22, 3.58, 8.28], "O44": [9.73, 6.1, 3.99], "O45": [8.01, 3.18, 8.09], "O46": [0.76, 10.31, 5.93], "O47": [9.71, 9.16, 8.56], "O48": [5.12, 10.07, 6.33], "O49": [7.03, 6.0, 4.34], "O50": [5.39, 2.39, 2.24], "O51": [5.5, 8.72, 2.36], "O52": [8.98, 8.91, 3.73], "O53": [2.1, 6.56, 4.51], "O54": [1.24, 0.91, 9.28], "O55": [1.8, 3.81, 10.6], "O56": [6.08, 3.57, 4.6], "O57": [1.96, 5.85, 1.54], "O58": [8.75, 4.0, 5.64], "O59": [3.99, 3.88, 0.65], "O60": [2.33, 10.07, 0.54], "O61": [8.89, 0.64, 4.27], "O62": [9.52, 5.29, 1.0], "O63": [4.83, 7.33, 7.3], "O64": [8.72, 0.54, 9.47], "O65": [9.81, 9.76, 0.74], "O66": [3.24, 9.4, 4.8], "O67": [7.5, 0.5, 1.72], "O68": [6.82, 5.84, 10.0], "O69": [4.52, 6.76, 4.11], "O70": [0.61, 4.18, 2.72], "O71": [6.48, 0.24, 8.48], "O72": [6.27, 4.9, 6.99], "O73": [6.35, -0.06, 4.04], "O74": [3.4, 4.04, 3.31], "O75": [10.36, 2.04, 7.15], "O76": [5.26, 6.37, 12.15], "O77": [8.5, 10.51, 6.46], "O78": [2.94, 0.8, 7.09], "O79": [3.82, 1.87, 9.85], "O80": [7.62, 7.09, 2.31], "O81": [2.41, 2.12, 2.14], "O82": [4.13, 1.72, 4.85], "O83": [1.13, 10.33, 2.92], "O84": [2.72, 6.01, 7.96], "O85": [10.08, 7.45, 6.29], "O86": [6.79, 4.61, 1.56], "O87": [3.88, 4.59, 5.97], "O88": [6.04, 8.53, 10.32], "O89": [5.19, 0.34, 0.63], "O90": [4.09, 0.24, 2.92], "O91": [7.08, 8.35, 5.21], "O92": [0.41, 2.14, 4.32], "O93": [2.04, 8.68, 7.39], "O94": [2.98, 8.29, 2.2], "O95": [10.09, 1.34, 1.84], "O96": [8.33, 3.04, 3.17], "O97": [6.45, 2.78, 9.97], "O98": [4.09, 10.17, 8.88], "O99": [7.21, 8.49, 7.98], "O100": [10.36, 4.52, 8.72], "O101": [8.67, 7.4, 10.3], "O102": [3.35, 7.56, -0.3], "O103": [0.7, 4.76, 6.04], "O104": [5.34, 2.32, 7.24], "O105": [2.33, 3.29, 8.04], "O106": [1.25, 7.65, 9.76], "O107": [4.68, 4.48, 8.83], "O108": [9.48, 2.62, 10.47], "O109": [10.73, 7.66, 2.03], "As110": [5.62, 10.11, 9.77]}}, "gap_in_hse06_ev": 5.53, "gap_in_r2scan_ev": 4.41, "levels": [{"charges": "+2/+1", "above_valence_edge_in_hse06_ev": 2.43, "below_conduction_edge_in_hse06_ev": 3.09, "above_valence_edge_in_r2scan_ev": 1.44}, {"charges": "+1/0", "above_valence_edge_in_hse06_ev": 1.76, "below_conduction_edge_in_hse06_ev": 3.76, "above_valence_edge_in_r2scan_ev": 0.93}, {"charges": "0/−1", "above_valence_edge_in_hse06_ev": 5.32, "below_conduction_edge_in_hse06_ev": 0.21, "above_valence_edge_in_r2scan_ev": 4.25}, {"charges": "+2/0", "above_valence_edge_in_hse06_ev": 2.1, "below_conduction_edge_in_hse06_ev": 3.43, "above_valence_edge_in_r2scan_ev": 1.18}], "vertical_levels": [{"from_charge": "+2", "to_charge": "+1", "above_valence_edge_in_hse06_ev": 5.01, "below_conduction_edge_in_hse06_ev": 0.51}, {"from_charge": "+1", "to_charge": "+2", "above_valence_edge_in_hse06_ev": 0.12, "below_conduction_edge_in_hse06_ev": 5.4}, {"from_charge": "+1", "to_charge": "0", "above_valence_edge_in_hse06_ev": 4.09, "below_conduction_edge_in_hse06_ev": 1.43}, {"from_charge": "0", "to_charge": "+1", "above_valence_edge_in_hse06_ev": -0.33, "below_conduction_edge_in_hse06_ev": 5.86, "notes_on_hse06": ["Here it lies within the valence band."]}, {"from_charge": "−1", "to_charge": "0", "above_valence_edge_in_hse06_ev": 3.01, "below_conduction_edge_in_hse06_ev": 2.51}], "u_by_charge_in_hse06_ev": {"+1": -0.67, "0": 3.56}, "states_in_hse06": [{"charge": "+2", "unpaired_electrons": 0, "lowest_of_the_charges_tried_at_fermi_levels": "below 2.10 eV", "formation_energy_in_r2scan_ev": 3.75, "correction_included_in_hse06_ev": 1.2, "bonds_of_the_added_As": "O at 1.67, O at 1.68, O at 1.68, O at 1.71 Å", "unpaired_electrons_tried_in_either_method": [0], "starts": {"HSE06": 1, "r²SCAN": 12}, "largest_force_ev_per_angstrom": 0.012, "relaxed_positions_of_atoms_that_moved_over_0.15_angstrom": {"Al2": [4.75, 0.7, 7.54], "Al12": [8.29, 10.09, 8.16], "O60": [2.5, 10.1, 0.58]}}, {"charge": "+1", "unpaired_electrons": 1, "carriers": "on or beside the defect", "formation_energy_in_r2scan_ev": 5.19, "correction_included_in_hse06_ev": 0.35, "bonds_of_the_added_As": "O at 1.74, O at 1.78, O at 1.80, O at 1.87 Å", "atoms_with_most_spin": [{"atom": "As110", "spin": 0.37}, {"atom": "O71", "spin": 0.26, "from_the_added_atom_angstrom": 1.9, "bonds": "Al at 1.86, As at 1.87, Al at 2.00 Å"}, {"atom": "O88", "spin": 0.17, "from_the_added_atom_angstrom": 1.8, "bonds": "As at 1.80, Al at 1.80, Al at 1.81 Å"}, {"atom": "O89", "spin": 0.1, "from_the_added_atom_angstrom": 1.7, "bonds": "As at 1.74, Al at 1.88, Al at 1.95 Å"}], "unpaired_electrons_tried_in_either_method": [1], "starts": {"HSE06": 1, "r²SCAN": 14}, "largest_force_ev_per_angstrom": 0.042, "relaxed_positions_of_atoms_that_moved_over_0.15_angstrom": {"O60": [2.48, 10.06, 0.49], "O71": [6.6, 0.47, 8.34], "O78": [3.01, 0.74, 7.3], "O88": [5.89, 8.46, 10.31], "O98": [4.41, 10.23, 8.97], "As110": [5.98, 10.18, 9.8]}}, {"charge": "0", "unpaired_electrons": 0, "carriers": "on or beside the defect", "lowest_of_the_charges_tried_at_fermi_levels": "above 2.10 eV and below 5.32 eV", "formation_energy_in_r2scan_ev": 6.12, "bonds_of_the_added_As": "O at 1.75, O at 1.76, O at 1.78, Al at 2.83 Å", "other_minima": [{"uncorrected_energy_over_this_in_hse06_ev": 0.16, "unpaired_electrons": 0}], "unpaired_electrons_tried_in_either_method": [0, 2], "starts": {"HSE06": 2, "r²SCAN": 31}, "largest_force_ev_per_angstrom": 0.044, "relaxed_positions_of_atoms_that_moved_over_0.15_angstrom": {"Al2": [5.17, 0.56, 7.47], "Al5": [0.31, 9.13, 6.83], "Al8": [5.95, -0.24, 2.39], "Al10": [8.19, 2.25, 9.48], "Al11": [4.53, -0.1, 4.59], "Al12": [8.31, 10.0, 8.05], "Al23": [3.03, 0.38, 9.51], "Al25": [1.51, 1.6, 7.65], "Al29": [6.12, 8.6, 6.8], "Al32": [2.81, 9.94, 6.48], "Al35": [2.71, 10.1, 1.99], "Al41": [10.08, 0.9, 5.77], "O45": [8.05, 3.33, 8.11], "O46": [1.16, 10.72, 6.23], "O48": [4.65, 9.98, 6.3], "O60": [2.53, 10.05, 0.3], "O61": [8.73, 0.8, 4.51], "O63": [4.97, 7.36, 7.35], "O64": [8.76, 0.62, 9.28], "O66": [3.05, 9.38, 4.72], "O67": [7.48, 0.38, 1.86], "O71": [6.8, -0.16, 7.24], "O73": [6.24, -0.1, 4.18], "O77": [9.14, 10.13, 6.43], "O78": [3.14, 0.69, 7.61], "O83": [1.13, 10.34, 2.76], "O85": [10.4, 7.68, 6.22], "O91": [7.15, 8.39, 5.33], "O93": [2.13, 8.75, 7.55], "O97": [6.49, 2.59, 9.88], "O98": [4.75, 10.34, 8.98], "O99": [7.38, 8.35, 8.09], "O106": [1.21, 7.49, 9.8], "As110": [6.21, 10.18, 9.94]}}, {"charge": "−1", "unpaired_electrons": 1, "carriers": "on or beside the defect", "lowest_of_the_charges_tried_at_fermi_levels": "above 5.32 eV", "formation_energy_in_r2scan_ev": 10.37, "correction_included_in_hse06_ev": 0.07, "bonds_of_the_added_As": "O at 1.82, O at 1.85, O at 2.21 Å", "atoms_with_most_spin": [{"atom": "As110", "spin": 0.45}, {"atom": "O89", "spin": 0.14, "from_the_added_atom_angstrom": 2.2, "bonds": "Al at 1.79, Al at 1.85, As at 2.21 Å"}, {"atom": "Al12", "spin": 0.1, "from_the_added_atom_angstrom": 2.5, "bonds": "O at 1.78, O at 1.84, O at 1.88, O at 1.92, O at 2.01 Å"}], "other_minima": [{"uncorrected_energy_over_this_in_hse06_ev": 0.21, "unpaired_electrons": 1}], "unpaired_electrons_tried_in_either_method": [1], "starts": {"HSE06": 2, "r²SCAN": 20}, "largest_force_ev_per_angstrom": 0.04, "relaxed_positions_of_atoms_that_moved_over_0.15_angstrom": {"Al2": [4.8, 0.41, 7.86], "Al8": [5.83, -0.14, 2.33], "Al11": [4.68, 0.0, 4.79], "Al23": [2.85, 0.21, 9.78], "Al27": [2.84, 7.9, 8.68], "Al40": [7.18, 7.37, 9.33], "O60": [2.15, 10.08, 0.61], "O64": [8.81, 0.66, 9.32], "O67": [7.33, 0.68, 1.81], "O71": [6.4, 0.02, 8.71], "O72": [6.21, 4.76, 6.94], "O79": [3.87, 1.71, 9.7], "O85": [9.93, 7.51, 6.11], "O88": [5.99, 8.36, 10.2], "O89": [4.95, 0.24, 0.74], "O93": [1.91, 8.52, 7.21], "O98": [3.65, 9.8, 8.7], "O99": [7.3, 8.33, 7.85], "O104": [5.38, 2.18, 7.31], "As110": [6.89, 9.94, 10.3]}}]}